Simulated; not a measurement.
{"formula": "Ta2O5", "space_group": "C2/m", "property": "quasiparticle band gap", "method": {"name": "G₀W₀ from r²SCAN, without phonons or spin–orbit coupling, but for the values that name the coupling", "program": "dft", "known_error": "In our tests on 47 oxides of early transition metals, G₀W₀ from r²SCAN was nearly always too wide: by 0.3 eV on average against ten band gaps, and by 1.2 against 37 edges of absorption. With Ti, V or Cr that is probably partly because our basis is incomplete."}, "notes": ["For the gap with spin–orbit coupling, each band edge is moved as the coupling moves it in r²SCAN.", "Excitons absorb light below this gap: by some tens of meV in a covalent semiconductor, by up to several tenths of an eV in an oxide, and by 1 to 4 eV where molecular ions or separate groups, such as NO₂⁻ or VO₄³⁻, hold them.", "The DFT code gives the quasiparticle levels, and our own scripts extrapolate them in plane waves and k-points and interpolate them onto a denser mesh of k-points.", "Coordinates of k are in the reciprocal axes of the conventional cell."], "caution": "The crystal's structure or ground state is in some doubt; see the notes after the results.", "structure": {"cell": {"a": 38.951, "b": 3.83, "c": 3.868, "beta": 90.11}, "sites": [["Ta", "4i", 0.0487, 0, 0.0242], ["Ta", "4i", 0.2847, 0, 0.0279], ["Ta", "4i", 0.382, 0, 0.0299], ["O", "2a", 0, 0, 0], ["O", "4i", 0.0499, 0, 0.5059], ["O", "4i", 0.1049, 0, 0.9948], ["O", "4i", 0.2284, 0, 0.9971], ["O", "4i", 0.2834, 0, 0.51], ["O", "4i", 0.3333, 0, 0.0074], ["O", "4i", 0.3832, 0, 0.5119], ["O", "4i", 0.4383, 0, 0.0009]], "relaxed_in": "r²SCAN+rVV10", "starting_structure": "a calculated one from the Materials Project"}, "values": {"band_gap_eV": 4.2, "gap_type": "indirect", "valence_top_at": "zone-boundary point k = (0.5, 0.5, −0.5)", "conduction_bottom_at": "zone-boundary point k = (1, 0, 0)", "least_direct_gap_eV": 4.9, "least_direct_gap_at": "Γ", "numerical_error_eV": 0.1, "quasiparticle_weight_at_valence_top": 0.75, "quasiparticle_weight_at_conduction_bottom": 0.81, "gap_between_the_same_states_in_r²SCAN_eV": 2.83, "gap_between_the_same_states_with_bare_exchange_eV": 12.8, "band_gap_with_spin_orbit_eV": 4.18, "least_direct_gap_with_spin_orbit_eV": 4.85}, "measured": ["Measured on Ta2O5 (phase not stated): band gap 3.9 eV.", "Measured on Ta2O5 (Amm2): band gap 4.0 eV (powder, diffuse reflectance).", "Measured on Ta2O5 (phase not stated): band gap 4.0 eV (approximate).", "Measured on Ta2O5 (phase not stated): band gap 4.1 eV (approximate value)."], "ground_state": {"method": "r²SCAN+rVV10", "program": "dft", "energy_above_hull_meV_per_atom": 34, "band_gap_eV": 2.82, "band_gap_with_spin_orbit_eV": 2.8, "magnetic_order": "none"}, "notes_on_the_results": {"notes": ["G₀W₀ starts from r²SCAN without rVV10, whose gap on this structure is 2.83 eV.", "On 25 k-points, with the screening and the empty bands cut off at 100 eV, G₀W₀'s gap is an unconverged 3.78 eV. Extrapolating the mesh, from 9 and 25 points, changes that by +0.04 eV. Extrapolating the basis, by runs with harder PAW files and cutoffs of up to 260 eV on a coarser mesh, and by a remainder that is fitted to higher cutoffs in small cells, changes it by +0.38 eV. An edge lies between the mesh's points, where the correction is interpolated. The numerical error is about ±0.10 eV, mostly from the basis.", "The remaining notes are on the crystal's structure and ground state.", "The crystal's relaxation began in space group C2 with 21 atoms in the primitive cell, and ended within 0.03 Å of the higher symmetry of space group C2/m.", "The crystal's strongest bonds, judged by their lengths, formed layers before its relaxation, and now form a three-dimensional network.", "The crystal lies 34 meV per atom above another structure of this formula, one built by analogy with a form of Nb₂O₅, in space group C2/c."]}, "run_times": {"this_property": ["G₀W₀@r²SCAN quasiparticle energies with their ground state, 2 runs (21 atoms, 739 bands, 100 eV screening cutoff): 66 s (2×2×2 k-mesh) and 2.3 min (9 k-points) on 4 vCPUs (Intel Xeon).", "G₀W₀@r²SCAN quasiparticle energies with their ground state, 3 runs (21 atoms): from 67 s (2×2×2 k-mesh, 831 bands, 105 eV screening cutoff) to 2.0 min (25 k-points, 739 bands, 100 eV screening cutoff) on 16 vCPUs, summing to 4.5 min.", "G₀W₀@r²SCAN quasiparticle energies with their ground state (21 atoms, 2×2×2 k-mesh, 2,872 bands, 260 eV screening cutoff): 4.4 min on 60 vCPUs (Intel Xeon).", "r²SCAN+rVV10 single point with band energies (21 atoms, 49 k-points, bands at 11 k-points): 12 s on 16 vCPUs (Intel Xeon).", "r²SCAN single point (21 atoms, 49 k-points): 21 s on 4 vCPUs (AMD EPYC).", "r²SCAN single point (21 atoms, 160 k-points): 15 s on 16 vCPUs (AMD EPYC).", "r²SCAN single point with band energies (21 atoms, 49 k-points, bands at 87 k-points): 18 s on 16 vCPUs (AMD EPYC).", "r²SCAN single point with band energies (21 atoms, 49 k-points, bands at 18 k-points): 24 s on 4 vCPUs (AMD EPYC).", "r²SCAN+SOC single point with band energies (21 atoms, 49 k-points, with a search for the band edges over many further k-points): 65 s on 16 vCPUs (Intel Xeon).", "Together these used 6.4 vCPU-hours."]}}